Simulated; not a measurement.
{"material": "amorphous Si₀.₉P₀.₁O₂.₀₅ on 4H-SiC", "family": "amorphous insulators on GaN and silicon carbide", "design": {"channel": "4H-SiC", "host": "Si", "guest": "P", "share": 0.1, "nitrogen": 0}, "what": "band alignment of amorphous Si₀.₉P₀.₁O₂.₀₅ on 4H-SiC(0001)", "method": "The line-up is the mean of 10 stacks in r²SCAN, and the insulator's edges are the median of 6 vibrating cells in dielectric-dependent PBE0. All were quenched with the learned potential PET-MAD. The channel's edges are HSE06's, with spin–orbit coupling. The code is our DFT code, but for the channel's lattice and spin–orbit shift and the permittivity, which are VASP's. The interfaces are abrupt, with no interlayer. A stack has a gap if r²SCAN gives it over 0.3 eV at its one k-point. The others are averaged in, and the barriers are unsound if they are the majority. The optical permittivity is from r²SCAN in VASP.", "check_against_measurements": {"summary": "Barriers for holes were compared with 18 photoemission values from three groups, mostly of simple oxides on GaN. A change of insulator within one group's values was 0.63 eV off, against 1.03 eV for predicting no change, but among the metal oxides alone it was hardly better than predicting no change. Barriers for electrons failed the same check (1.6 eV off, no better than no change), and oxynitrides, the interface's own dipole and the other properties are unchecked.", "properties": {"barrier for holes": {"bar": "missed, with an error in a change of 0.63 eV, where 0.5 was allowed and predicting no change gives 1.03", "least_change_taken_as_resolved": "0.65 eV"}}, "failed": {"barrier for electrons": "an error in a change of 1.63 eV, against a bar of 0.50 and 1.60 for predicting no change"}}, "known_limit": "Against 12 measured cases on GaN and SiC, ten of this method's conduction edges were within about 0.8 eV, as often high as low. MgO's was about 3 eV too low, and that of an oxide of Al and Ti 1.5 eV too high. So a change in the barrier for electrons between insulators was no better than predicting none.", "caveats": ["By our own rule, a cell is partly crystallised if its cations' strongest Bragg peak is over half a perfect crystal's. Glassy ones have 0.15 to 0.4 of it, and some lie between.", "The hybrid's gaps of these glasses can miss those of real films by about 2 eV either way. Silica's is 9.9 eV against a measured 8.9 (Afanas'ev and Stesmans, 2000), and MgO's barriers on GaN are 2.3 eV for holes and 0.1 for electrons, against a measured 1.2 and 2.8 (Supardan and colleagues, 2019)."], "against_photoemission": "This very pair wasn't compared. In the check's SiO₂ on 4H-SiC, the insulator's conduction edge over the channel's valence edge is 0.13 eV above one group's measured value, and the barrier for holes is 0.88 eV above one group's measured value. This design may miss by another amount.", "percent_of_stacks_with_a_gap": 100.0, "channel_gap_ev": 3.137, "values": {"electron_barrier_ev": 3.389, "hole_barrier_ev": 3.191, "insulator_gap_ev": 9.717, "density_g_cm3": 2.261, "optical_permittivity": 2.149}, "standard_errors_of_sampling": {"electron_barrier_ev": 0.177, "hole_barrier_ev": 0.209, "insulator_gap_ev": 0.212, "density_g_cm3": 0.021, "optical_permittivity": 0.017}, "partly_crystallised_but_counted_with_the_rest": {"stacks": "0 of 10", "cells_of_the_glass": "0 of 6"}, "definitions": "The barrier for holes is the channel's valence edge less the insulator's, and that for electrons is the insulator's conduction edge less the channel's. By our own rule, the glass's valence edge passes over one filled level for every 20 anions, which in oxides usually puts it 0.2 to 0.7 eV under the highest, and with nitrogen can put it further. Its conduction edge passes over up to as many empty levels that are spread over fewer than ten atoms.", "run_times": ["r²SCAN and HSE06 on the channel's crystal in our DFT code (8 atoms): 8 s on 16 vCPUs (Intel Xeon).", "melt, quench and vibrations of the glass with PET-MAD, 6 runs (116 atoms): 1,612 to 3,331 s each on 4 vCPUs (AMD EPYC, Intel Xeon).", "r²SCAN relaxation of the glass in our DFT code, 6 runs (116 atoms): 200 to 483 s each on 16 vCPUs (AMD EPYC).", "levels of the glass in our DFT code, once with HSE06 and twice with dielectric-dependent PBE0, 6 runs (116 atoms): 255 to 432 s each on 16 vCPUs (AMD EPYC, Intel Xeon).", "melt and quench of the insulator on the channel with PET-MAD, 10 runs (287 atoms): 837 to 2,538 s each on 16 vCPUs (AMD EPYC, Intel Xeon).", "r²SCAN relaxation of the stack in our DFT code, 10 runs (383 atoms): 173 to 317 s each on 16 vCPUs (AMD EPYC)."]}